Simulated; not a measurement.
{"formula": "Na2MoF8", "space_group": "P1", "property": "spin–orbit splittings at the band edges", "method": {"name": "r²SCAN with spin–orbit coupling", "program": "dft", "known_error": "In our tests on 11 semiconductors with no atom heavier than tellurium, r²SCAN's split-off energies were typically 5% under the measured ones (in Carrier and Wei, arXiv:cond-mat/0403409), while its gaps are usually too narrow, and its spin splittings have had only one test against measurement (Sakano et al., arXiv:1205.3005)."}, "notes": ["The bands, and so the gap, were made self-consistent with spin–orbit coupling, with no atom moved.", "Coordinates of k are in the reciprocal axes of the conventional cell.", "The remaining notes are on the crystal's structure and ground state.", "The gap of a halide in r²SCAN is typically 25 to 35% too narrow, by our tests."], "caution": "The crystal's structure or ground state is in some doubt; see the notes after the results.", "structure": {"cell": {"a": 5.108, "b": 5.18, "c": 6.355, "alpha": 113.78, "beta": 108.56, "gamma": 97.23}, "sites": [["Na", "1a", 0, 0, 0], ["Na", "1a", 0.5787, 0.6959, 0.3248], ["Mo", "1a", 0.1957, 0.3461, 0.6518], ["F", "1a", 0.2108, 0.6474, -0.0228], ["F", "1a", 0.3162, 0.0143, 0.5071], ["F", "1a", 0.2808, 0.3916, 0.3824], ["F", "1a", 0.4099, 0.2622, 0.9238], ["F", "1a", 0.5622, 0.6225, 0.8032], ["F", "1a", 0.864, 0.0769, 0.3221], ["F", "1a", 0.9009, 0.1505, 0.7076], ["F", "1a", 0.9769, 0.5965, 0.5847]], "relaxed_in": "r²SCAN", "starting_structure": "a guess, made by putting other elements into another crystal's structure, and relaxing or resizing it with learned potentials"}, "values": {"r²SCAN_gap_without_the_coupling_eV": 2.95, "r²SCAN_gap_with_the_coupling_eV": 2.95, "valence_top_at": "zone-boundary point k = (0, 0, 0.5)", "conduction_bottom_at": "zone-boundary point k = (0, 0, 0.5)", "valence_spin_splitting_meV": 0, "valence_spin_splitting_coefficient_α_eV_Å": "under 0.05", "conduction_spin_splitting_meV": 0, "conduction_spin_splitting_coefficient_α_eV_Å": "under 0.05"}, "ground_state": {"method": "r²SCAN", "program": "dft", "energy_above_hull_meV_per_atom": 0, "magnetic_order": "none"}, "notes_on_the_results": {"notes": ["Without the coupling, neither edge is a threefold level that lies clear of the other bands, so no split-off energy is given.", "Spins at the valence edge: the band's two branches lie within 1 meV of each other. Near the zone-boundary point k = (0, 0, 0.5) they have no splitting that is linear in k, or one with a coefficient under 0.05 eV Å. The fit gives about 0.011, which is too small to be resolved here.", "Spins at the conduction edge: the band's two branches lie within 1 meV of each other. Near the zone-boundary point k = (0, 0, 0.5) they have no splitting that is linear in k, or one with a coefficient under 0.05 eV Å. The fit gives about 0.005, which is too small to be resolved here.", "The remaining notes are on the crystal's structure and ground state.", "The crystal's relaxation moved far from the starting structure."]}, "run_times": {"this_property": ["r²SCAN+SOC single point with band energies (11 atoms, 80 k-points, with a search for the band edges over many further k-points): 21 s on 16 vCPUs (AMD EPYC)."]}}